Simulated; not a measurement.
{"formula": "Cd2GeO4", "space_group": "Pnma", "property": "relaxed structure and ground state", "method": {"name": "AM05", "program": "VASP 6.6.1", "in_general": "The crystal is relaxed with density functional theory in VASP, a plane-wave PAW code, using AM05, a GGA functional, with spin. DFT starts from a learned potential's guess (PET-MAD or PET-OMat) where that lies near the starting structure, and from the starting structure too where the guess goes far. A few collinear magnetic orders are tried wherever a moment survives, and the relaxation keeps the starting symmetry unless such an order lowers it. All this is at 0 K, for perfectly ordered crystals, without zero-point energy, spin–orbit coupling, a Hubbard U or long-range dispersion forces. VASP gives the energies, forces and stresses, and our own optimiser moves the atoms and the cell, with the stress corrected for the finite cutoff."}, "values": {"volume_Å3_per_atom": 13.77, "density_g_per_cm3": 6.23, "band_gap_eV": 1.22, "least_direct_gap_eV": 1.22, "magnetic_order": "none"}, "structure": {"cell": {"a": 11.227, "b": 6.585, "c": 5.214}, "sites": [["Cd", "4a", 0, 0, 0], ["Cd", "4c", 0.2201, 0.25, 0.4898], ["Ge", "4c", 0.4024, 0.25, 0.9329], ["O", "4c", 0.0478, 0.25, 0.7109], ["O", "4c", 0.4031, 0.25, 0.2683], ["O", "8d", 0.1645, 0.538, 0.2789]], "relaxed_in": "AM05", "starting_structure": "a measured one from the Crystallography Open Database", "before_relaxation": {"space_group": "Pnma", "cell": {"a": 11.12, "b": 6.57, "c": 5.19}, "sites": [["Cd", "4a", 0, 0, 0], ["Cd", "4c", 0.221, 0.25, 0.478], ["Ge", "4c", 0.4, 0.25, 0.93], ["O", "4c", 0.041, 0.25, 0.706], ["O", "4c", 0.4, 0.25, 0.254], ["O", "8d", 0.164, 0.528, 0.276]]}}, "measured": ["Measured at an unlisted temperature: a = 11.120 Å, b = 6.570 Å and c = 5.190 Å (Kristallografiya 17, 217, 1972; COD 1525661). The relaxed volume is 1.7% larger. In the measured cell, the relaxed fractional coordinates put every atom within 0.09 Å of its measured place."], "notes_on_the_results": {"notes": ["Relaxed Cd₂GeO₄: space group Pnma, 28 atoms in the primitive cell, 13.77 Å³ per atom, 6.23 g/cm³", "Neighbours: Cd1 has 6 O (2 at 2.30, 2 at 2.31 and 2 at 2.36 Å) [CdO₆ octahedron, angles 73 to 107°]. Cd2 has 6 O at 2.25 to 2.43 Å [CdO₆ octahedron, angles 70 to 113°]. Ge has 4 O (1 at 1.75, 2 at 1.78 and 1 at 1.80 Å) [GeO₄ tetrahedron, angles 101 to 117°]. O1 has 1 Ge at 1.80 Å and 3 Cd (1 at 2.25 and 2 at 2.30 Å). O2 has 1 Ge at 1.75 Å and 3 Cd (2 at 2.31 and 1 at 2.36 Å). O3 has 1 Ge at 1.78 Å and 3 Cd (1 at 2.28, 1 at 2.36 and 1 at 2.43 Å). The shortest Cd–Ge distance is 3.00 Å and Cd–Cd 3.29 Å.", "Elemental O couldn't be calculated in AM05, so there is no formation energy.", "Magnetism: no moments survive from a start with parallel spins.", "Band gap (AM05): 1.22 eV, direct, at Γ."]}, "run_times": {"this_calculation": ["The learned potential PET-MAD, first guess at the structure, which DFT may not use (28 atoms): 11 s on 4 vCPUs (AMD EPYC).", "VASP, AM05 single point, 2 runs (28 atoms): 3.3 min (60 k-points) and 3.3 min (18 k-points, spin-polarised, light settings) on 32 vCPUs (AMD EPYC).", "The learned potential PET-OMat, finite-difference Hessian to precondition DFT's relaxation (28 atoms): 12 s on 4 vCPUs (AMD EPYC).", "VASP, AM05 relaxation (28 atoms, 18 k-points, 4 steps): 3.4 min on 32 vCPUs (Intel Xeon).", "VASP, AM05 single point with band energies (28 atoms, 24 k-points, bands at 58 k-points): 6.0 min on 32 vCPUs (AMD EPYC).", "Together these used 8.6 vCPU-hours."]}}